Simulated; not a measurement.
{"formula": "NdRh2P2", "space_group": "P4/nmm", "property": "Bader charges", "method": {"name": "r²SCAN, with Bader's analysis of the density", "program": "our DFT code", "known_error": "In our tests on ten compounds of lanthanides with 4f in the core, our DFT code's charge on the lanthanide was 0.03 to 0.08 e higher than VASP's, and no other element's differed by more."}, "notes": ["Sites are numbered by element in the order of the structure's list, and are given only where an element's atoms differ by 0.05 e or more.", "A Bader charge is not an oxidation state: in a salt it's usually smaller, and in an alloy it also counts how the atoms share the space.", "Our own script averages the atoms' charges, and gives any maximum of the density on a bond between two like atoms of a non-metal or metalloid to those atoms.", "Electrons between the atoms, as in an electride, count as an atom's unless the density has a maximum there.", "The remaining notes are on the crystal's structure and ground state.", "Nd is calculated as trivalent, with its 4f electrons held in the core, so their moment and levels are left out. Its PAW file is pslibrary's, regenerated with an added f projector that was set by agreement with VASP."], "caution": "The crystal's structure or ground state is in some doubt; see the notes after the results.", "structure": {"origin_choice": 2, "cell": {"a": 4.158, "c": 9.539}, "sites": [["Nd", "2c", 0.25, 0.25, 0.2582], ["Rh", "2a", 0.75, 0.25, 0], ["Rh", "2c", 0.25, 0.25, 0.6108], ["P", "2b", 0.75, 0.25, 0.5], ["P", "2c", 0.25, 0.25, 0.862]], "relaxed_in": "r²SCAN", "starting_structure": "a calculated one from the Materials Project"}, "values": {"mean_charges_e": {"Nd": 1.63, "Rh": -0.39, "P": -0.42}, "charges_of_unlike_sites_e": {"Rh1": -0.31, "Rh2": -0.48, "P1": -0.32, "P2": -0.53}, "mean_basin_volumes_Å3": {"Nd": 17.9, "Rh": 16.7, "P": 15.6}}, "ground_state": {"method": "r²SCAN", "program": "our DFT code", "energy_above_hull_meV_per_atom": 8, "magnetic_order_without_4f_moments": "none"}, "notes_on_the_results": {"notes": ["The remaining notes are on the crystal's structure and ground state.", "Learned potentials relaxed some other structures of this formula and put them higher, and DFT didn't calculate them, so one may still be lower."]}, "run_times": {"this_property": ["Our DFT code, r²SCAN single point with Bader charges (10 atoms, 576 k-points): 29 s on 4 vCPUs (AMD EPYC)."]}}